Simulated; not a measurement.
{"formula": "Ba3SbN", "space_group": "P6_3/mmc", "property": "self-trapping of a carrier as a small polaron", "of": {"carrier": "electron"}, "method": {"name": "r²SCAN+rVV10 supercell at one k-point, searched from several distortions in PBEsol, with the carrier's self-interaction avoided by taking its energy from an orbital of the distorted, neutral cell and its forces from a run with a twentieth of it", "program": "VASP 6.6.1, with our DFT code for the permittivities", "known_error": "In 34 cases in oxides and halides, of which only three were free holes, it agreed with measurement on whether a carrier traps itself."}, "notes": ["A starting distortion around a single atom was calculated for Ba, and for no other element.", "The values leave out spin–orbit coupling.", "The remaining notes are on the crystal's structure and ground state.", "Without spin–orbit coupling, a narrow gap in r²SCAN+rVV10 of a compound of Sb, Te, Hg or Tl can be too wide as well as too narrow."], "caution": "The crystal's structure or ground state is in some doubt; see the notes after the results.", "structure": {"cell": {"a": 7.529, "c": 6.627}, "sites": [["Ba", "6h", 0.8396, 0.6792, 0.25], ["Sb", "2c", "1/3", "2/3", 0.25], ["N", "2a", 0, 0, 0]], "relaxed_in": "r²SCAN+rVV10", "starting_structure": "a calculated one from the Materials Project"}, "values": {"trapping_energy_eV": 0.0}, "ground_state": {"method": "r²SCAN+rVV10", "program": "our DFT code", "energy_above_hull_meV_per_atom": 0, "magnetic_order": "none"}, "notes_on_the_results": {"notes": ["The supercell has 50 atoms, and its images lie 10.0 Å apart. In that cell, at one mean-value k-point, away from Γ, VASP relaxed two starting distortions with PBEsol, in which none bound the electron, and then the likeliest of them with r²SCAN+rVV10. In r²SCAN+rVV10, at that k-point, the undistorted cell's lowest empty orbital is 94% on Ba, counting only what lies within spheres about the atoms, which would miss much of it if it is s-like.", "No self-trapped electron was found. From the likeliest starting structure it spread too far to count as localised in both functionals, even when the forces that it exerts on the atoms were artificially increased. So the trapping energy is given as 0. A large polaron, wider than the cell, isn't ruled out.", "The remaining notes are on the crystal's structure and ground state.", "Learned potentials relaxed some other structures of this formula and put them higher, and DFT didn't calculate them, so one may still be lower."]}, "run_times": {"this_property": ["Our DFT code, r²SCAN single point, 2 runs (10 atoms): 8 s (36 k-points) and 11 s (150 k-points) on 4 vCPUs.", "Our DFT code, r²SCAN single point with band energies, 2 runs (10 atoms, 36 k-points): 10 s (bands at 3 k-points) and 16 s (bands at 40 k-points) on 4 vCPUs (AMD EPYC).", "Our DFT code, r²SCAN DFPT Γ-point phonons, permittivity and Born charges with their ground state (10 atoms, 80 k-points, 252-point k-mesh for the density and further k-points of its own for the field's response): 62 s on 16 vCPUs (AMD EPYC)."]}}